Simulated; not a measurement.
{"formula": "ZrNi4P2", "space_group": "P4_2/mnm", "property": "orbital make-up of the electronic states", "method": {"name": "r²SCAN, with Löwdin's projections of the states", "program": "our DFT code", "known_error": "In our tests on 61 crystals, our DFT code and VASP agreed within 0.05 eV on a centre and 1 point on a share nine times in ten, but another choice of orbitals often changes a share by 10 to 60% of itself, and typically moves a centre by 0.1 eV, or by 0.3 for an early metal's d and 0.7 for a metal's p."}, "notes": ["Our DFT code projects the states on free atoms' orbitals, made orthogonal by Löwdin's method, and our own script averages over energy, so counts and shares are approximate.", "A shell's centre is the mean energy of the middle 80% of its filled states, over all its element's atoms, and its marks are the means around their 10% and 90% points. Its count includes its share of the bonds, so a formally empty shell has one too.", "Energies are from the Fermi level, and states are counted down to −12 eV, or −17 for Zr 4d and P 3p. A shell may have gaps between its marks, so its centre is a mean and needn't be a level. Weight in a distant band can pull a mark far out, and the centre too.", "Densities of states are of both spins, and are converged to about 5%, except beside narrow peaks and in dips. Those at the Fermi level are averaged over about 0.1 eV, so beside a steep edge they take in its tail.", "The rest of the states lies in shells that aren't named, such as most elements' outer s, or in no orbital, as between the atoms. Most metals' empty p shells aren't projected on, so their neighbours' counts and shares take in part of that weight."], "values": {"filled_shells": {"Zr 4d": {"electrons_per_atom": 3.3, "centre_eV": -3.18, "lower_mark_eV": -8.5, "upper_mark_eV": -0.4}, "Ni 3d": {"electrons_per_atom": 8.8, "centre_eV": -2.3, "lower_mark_eV": -4.4, "upper_mark_eV": -0.8}, "P 3p": {"electrons_per_atom": 3.8, "centre_eV": -5.47, "lower_mark_eV": -7.4, "upper_mark_eV": -1.9}}, "states_at_the_fermi_level_per_eV_per_atom": 0.82, "mean_states_per_eV_per_atom_in_ranges_from_the_fermi_level": {"−1.5 to 0 eV": 1.17, "−0.3 to 0 eV": 0.82, "0 to 0.3 eV": 0.62, "0 to 1.5 eV": 0.38}, "shares_at_the_fermi_level_percent": {"Ni 3d": 65, "Zr 4d": 19, "P 3p": 11, "the rest": 5}, "states_at_the_fermi_level_per_eV_per_atom_of_its_element": {"Zr 4d": 1.09, "Ni 3d": 0.93, "P 3p": 0.31}}, "structure": {"cell": {"a": 6.895, "c": 3.546}, "sites": [["Zr", "2a", 0, 0, 0], ["Ni", "8i", 0.1656, 0.5843, 0], ["P", "4f", 0.2803, 0.2803, 0]], "relaxed_in": "r²SCAN", "starting_structure": "a calculated one from the Materials Project"}, "ground_state": {"method": "r²SCAN", "program": "our DFT code", "energy_above_hull_meV_per_atom": 0, "magnetic_order": "none"}, "notes_on_the_results": {"notes": ["Within 1.5 eV of the Fermi level the density of states, per eV and atom and averaged over about 0.1 eV, is highest (1.85) at −1.20 eV. Within 1.5 eV of the Fermi level it is lowest (0.15) at the upper end of that range."]}, "run_times": {"this_property": ["Our DFT code, r²SCAN single point with density of states (14 atoms, 250 k-points, 1,900-point k-mesh for the density of states): 26 s on 16 vCPUs (AMD EPYC)."]}}